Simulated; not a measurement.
{"formula": "CoSnAs", "space_group": "Pmn2_1", "property": "band gap", "method": {"name": "HSE06, without phonons or spin–orbit coupling", "program": "dft", "known_error": "In our tests HSE06 closed several narrow gaps, of up to 0.3 eV, and an optical one of 0.75 eV. A zero can also be false where the real crystal has a lower symmetry."}, "notes": ["The run keeps the crystal's symmetry, so it could miss a gap that needs orbitals or charges to order.", "The remaining notes are on the crystal's structure and ground state.", "r²SCAN puts the magnetic metals Cr, Fe and Co too low in energy beside many of their compounds, so one that has been made can seem unstable, most of all where that element is among its competing phases. r²SCAN puts grey tin, the reference for Sn, about 0.1 eV per atom too far below white tin, the metal (against the real difference in Mehl et al., arXiv:2010.07168). So a metal's formation energy can be about 0.1 eV too high for each Sn atom, as our fit to measured intermetallics also finds, with a wide scatter. That changes its energy above the hull only where elemental Sn is a competing phase.", "r²SCAN can give a metal moments that are too large, or that the real one lacks, and can choose the wrong order."], "caution": "The crystal's structure or ground state is in some doubt; see the notes after the results.", "structure": {"cell": {"a": 3.104, "b": 5.466, "c": 6.273}, "sites": [["Co", "2a", 0, 0.2093, 0], ["Sn", "2a", 0, 0.4378, 0.3634], ["As", "2a", 0, 0.056, 0.649]], "relaxed_in": "r²SCAN", "starting_structure": "a calculated one from the Alexandria database"}, "values": {"band_gap_eV": 0.0, "sizes_of_the_largest_moments_within_atomic_spheres_μB": {"Co": 1.3}}, "ground_state": {"method": "r²SCAN", "program": "dft", "energy_above_hull_meV_per_atom": 86, "band_gap_eV": 0.0, "band_gap_with_spin_orbit_eV": 0.0, "magnetic_order": "antiferromagnetic", "kind_of_order_is_decided_in_this_method": false}, "notes_on_the_results": {"notes": ["The remaining notes are on the crystal's structure and ground state.", "Another structure of this formula, one from Alexandria in space group P2_1/c, lies 20 meV per atom below the crystal.", "The magnetic order is undecided, since the lowest states are too close to rank with confidence."]}, "run_times": {"this_property": ["HSE06 single point with band energies (6 atoms, 180 k-points, bands at 10 k-points, spin-polarised): 2.1 min on 16 vCPUs (Intel Xeon).", "HSE06 single point (6 atoms, 180 k-points, spin-polarised): 26 s on 16 vCPUs (AMD EPYC).", "Together these used 41 vCPU-minutes."]}}